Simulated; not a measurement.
{"formula": "Sn2(PO4)Cl", "space_group": "Ama2", "property": "Seebeck coefficient against doping and temperature", "of": {"carriers": "holes"}, "method": {"name": "Boltzmann equation at a constant relaxation time, on HSE06's bands with spin–orbit coupling, as our own script fitted them to its levels and r²SCAN's", "program": "The DFT code and BoltzTraP2 26.3.1", "known_error": "In our only tests with gaps over 1 eV in r²SCAN, on three oxides and TiCoSb, whose gaps reach 2.2 eV, it fell short of all 14 measured coefficients, typically by a third. Our checks add no k-points between the lines that a note describes, so a value can occasionally be off by several times what they show, above all where many bands cross near an edge, as in a supercell."}, "notes": ["Each mass is that of one parabolic band with as many holes and the same conductivity or Seebeck coefficient.", "The values without an axis are for grains of all orientations side by side.", "While one sign of carrier conducts, the coefficient depends on how the relaxation time changes with energy, and not on its length. The second set of values has scattering in proportion to the density of states, which in doped crystals missed measurements by more, nearly always falling short, and sometimes had the wrong sign.", "Doping only moves the Fermi level in the static crystal's bands, which is crude at 10²¹ per cm³. Phonon drag and polarons are left out, and whether the crystal can be so doped or so heated isn't calculated.", "The remaining notes are on the crystal's structure and ground state.", "The gap in r²SCAN is typically 20 to 30% too narrow, by our tests."], "structure": {"cell": {"a": 13.34, "b": 8.904, "c": 4.81}, "sites": [["Sn", "8c", 0.111, 0.1964, 0], ["P", "4b", 0.25, 0.3658, 0.4838], ["O", "4b", 0.25, 0.0404, 0.977], ["O", "4b", 0.25, 0.3133, 0.1748], ["O", "8c", 0.1546, 0.3076, 0.6228], ["Cl", "4a", 0, 0, 0.5882]], "relaxed_in": "r²SCAN", "starting_structure": "a calculated one from the Materials Project"}, "values": {"net_doping_per_cm3": [1e+18, 1e+19, 1e+20, 1e+21], "seebeck_coefficient_microvolt_per_K": {"300 K": [458, 266, 122, 52], "600 K": [597, 401, 226, 95], "900 K": [676, 479, 289, 127]}, "seebeck_coefficient_with_scattering_by_density_of_states_microvolt_per_K": {"300 K": [400, 207, 41, 31], "600 K": [493, 296, 116, 43], "900 K": [564, 367, 180, 59]}, "seebeck_coefficient_by_axis_microvolt_per_K": {"a": {"300 K": [451, 258, 101, 39], "600 K": [560, 364, 184, 86], "900 K": [640, 443, 256, 125]}, "b": {"300 K": [462, 270, 130, 55], "600 K": [608, 413, 237, 99], "900 K": [687, 489, 299, 131]}, "c": {"300 K": [457, 264, 122, 51], "600 K": [596, 401, 226, 90], "900 K": [673, 476, 286, 119]}}, "conductivity_over_relaxation_time_1e18_per_ohm_m_s": {"300 K": [0.041, 0.41, 3.8, 28], "600 K": [0.036, 0.35, 3.4, 27], "900 K": [0.031, 0.31, 3.0, 25]}, "conductivity_over_relaxation_time_by_axis_1e18_per_ohm_m_s": {"a": {"300 K": [0.025, 0.24, 2.1, 7.7], "600 K": [0.018, 0.18, 1.5, 7.9], "900 K": [0.013, 0.13, 1.2, 7.9]}, "b": {"300 K": [0.062, 0.62, 6.0, 52], "600 K": [0.058, 0.58, 5.6, 50], "900 K": [0.053, 0.53, 5.2, 46]}, "c": {"300 K": [0.036, 0.35, 3.3, 25], "600 K": [0.031, 0.31, 2.9, 23], "900 K": [0.026, 0.26, 2.6, 21]}}, "fermi_level_below_the_valence_band_top_eV": {"300 K": [-0.07, -0.01, 0.09, 0.26], "600 K": [-0.21, -0.09, 0.05, 0.25], "900 K": [-0.39, -0.21, -0.02, 0.23]}, "conductivity_mass_in_electron_masses": {"300 K": [0.69, 0.69, 0.74, 1.0], "600 K": [0.79, 0.79, 0.84, 1.0], "900 K": [0.92, 0.92, 0.95, 1.1]}, "seebeck_mass_in_electron_masses": {"300 K": [0.76, 0.77, 1.0, 1.8], "600 K": [1.1, 1.1, 1.3, 1.7], "900 K": [1.4, 1.4, 1.4, 1.6]}, "highest_power_factor_over_relaxation_time_1e10_W_per_m_K2_s": {"300 K": 9.4, "600 K": 26, "900 K": 41}, "doping_at_that_power_factor_per_cm3": {"300 K": 4e+20, "600 K": 6e+20, "900 K": 7e+20}, "seebeck_coefficient_at_that_power_factor_microvolt_per_K": {"300 K": 82, "600 K": 124, "900 K": 150}, "with_a_coefficient_of_at_least_100_microvolt_per_K": {"highest_power_factor_over_relaxation_time_1e10_W_per_m_K2_s": {"300 K": 8.4}, "doping_at_that_power_factor_per_cm3": {"300 K": 2e+20}, "seebeck_coefficient_at_that_power_factor_microvolt_per_K": {"300 K": 100}}, "gap_of_these_bands_eV": 3.48}, "ground_state": {"method": "r²SCAN", "program": "dft", "energy_above_hull_meV_per_atom": 0, "magnetic_order": "none"}, "notes_on_the_results": {"notes": ["The bands are r²SCAN's, corrected by a fit to HSE06's own levels at 36 k-points. Near the edges the fit misses a point that is left out of it by about 1 meV, on average.", "The bands have a gap of 3.48 eV, against a gap of 2.95 eV in r²SCAN with spin–orbit coupling.", "The sums count the calculated bands' states within 1.2 eV of the band edges, with BoltzTraP2's limit on the Fermi function's argument (fd._FD_XMAX) set to 60. For the second set, our script finds the mean squared velocity at each energy in bins of 0.005 meV, on up to eight randomly shifted k-meshes.", "BoltzTraP2 interpolated the bands from 392 k-points that symmetry leaves distinct, and misses further points near the edges by about 1 meV. The crystal's lattice planes lie up to 13.3 Å apart, so each k-point near a band edge was put on a line of 12 across the zone, at right angles to those planes. As a check, the sums were repeated with lines of half as many, and with a Fourier series that is smoother from one line to the next, each time with other random shifts. That changes the given tables of Seebeck coefficients and conductivities by 4% or less, with a coefficient's size taken as at least 86 μV/K and at most 500.", "The highest power factor is sought among the dopings of 10¹⁷ to 10²¹ per cm³ that give the coefficient the carriers' own sign, and leave the Fermi level within 0.5 eV of the gap. At 300 K its coefficient is under 100 μV/K in size, so the carriers' own conduction of heat would leave a poor thermoelectric."]}, "run_times": {"this_property": ["r²SCAN+SOC single point with band energies, 5 runs (16 atoms, 30 k-points): from 10 s (bands at 6 k-points) to 40 s (bands at 66 k-points) on 16 vCPUs (AMD EPYC), summing to 2.1 min.", "Gaussian-process model of a hybrid's correction to the bands, 3 runs: 1 to 2 s each on 4 vCPUs (AMD EPYC), summing to 4 s.", "HSE06+SOC single point with band energies, 2 runs (16 atoms, 12 k-points, light settings): 2.2 min (bands at 12 k-points) and 2.6 min (bands at 18 k-points) on 16 vCPUs (AMD EPYC).", "r²SCAN+SOC single point with band energies, 3 runs (16 atoms, 30 k-points, bands at 77 k-points): 1.9 to 2.2 min each on 16 vCPUs (Intel Xeon), summing to 6.1 min.", "BoltzTraP2, band interpolation and Boltzmann transport, 3 runs (16 atoms, 18 bands): from 65 s to 69 s (both of those: 392 irreducible k-points) on 4 vCPUs (AMD EPYC), summing to 3.4 min.", "Together these used 3.7 vCPU-hours."]}}